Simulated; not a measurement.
{"formula": "CaInMoF6", "space_group": "P-31c", "property": "band gap", "method": {"name": "HSE06, without phonons or spin–orbit coupling", "program": "dft", "known_error": "In our one test on a magnet of a 4d or 5d metal HSE06's gap was about 2 eV wider than the measured one, and in 44 magnetic insulators of 3d metals it missed by 0.7 eV on average."}, "notes": ["The least direct gap is taken within one spin.", "HSE06's band edges were sought on its k-mesh, at points where the ground state's bands lie at or near their edges, and where its own levels pointed to a narrower gap. So a place that symmetry doesn't fix is usually taken from those bands, and is only rough.", "Excitations within a partly filled d shell can absorb light far below this gap.", "HSE06 with spin–orbit coupling isn't set up here for magnets.", "Spin–orbit coupling, which is left out, may change this gap.", "An atomic sphere holds only a third to three quarters of a 4d or 5d ion's spin.", "Coordinates of k are in the reciprocal axes of the conventional cell.", "The remaining notes are on the crystal's structure and ground state.", "The gap in r²SCAN+U may be too narrow, but a U on Mo or W can also open a gap in a crystal that is really a metal.", "r²SCAN+U can choose the wrong magnetic order, or give one to a crystal that really has none."], "caution": "The crystal's structure or ground state is in some doubt; see the notes after the results.", "values": {"band_gap_eV": 4.0, "gap_type": "indirect", "valence_top_at": "near k = (0.65, −0.33, 0.3)", "conduction_bottom_at": "M", "least_direct_gap_eV": 4.1, "least_direct_gap_at": "M", "band_gap_with_spin_orbit_eV": null, "sizes_of_the_largest_moments_within_atomic_spheres_μB": {"Mo": 1.76}}, "structure": {"cell": {"a": 5.905, "c": 11.023}, "sites": [["Ca", "2c", "1/3", "2/3", 0.25], ["In", "2b", 0, 0, 0], ["Mo", "2d", "2/3", "1/3", 0.25], ["F", "12i", 0.0244, 0.3808, 0.6505]], "relaxed_in": "r²SCAN+U (U = 2.7 eV on Mo)", "starting_structure": "a calculated one from the Alexandria database"}, "ground_state": {"method": "r²SCAN+U", "program": "dft", "energy_above_hull_meV_per_atom": 93, "band_gap_eV": 3.77, "magnetic_order": "ferromagnetic", "kind_of_order_is_decided_in_this_method": false}, "notes_on_the_results": {"notes": ["Both edges belong to the majority spin.", "The remaining notes are on the crystal's structure and ground state.", "The lowest calculated mixture of competing phases rests on the fitted energy of Mo, with which that metal's compounds are usually off by 0.1 eV for each of its atoms, and seldom by over 0.3. Alloys and other metal-rich compounds of Mo are left out in r²SCAN+U, and one of them might lower the mixture.", "The magnetic order is undecided, since the lowest states are too close to rank with confidence.", "The gap depends on the order: in r²SCAN+U and on the same k-points, another state, with opposed spins and no net moment, has a gap that is 0.25 eV wider."]}, "run_times": {"this_property": ["HSE06 single point with band energies (18 atoms, 32 k-points, bands at 1 k-point, spin-polarised): 52 s on 16 vCPUs (AMD EPYC).", "PBEsol+U single point (18 atoms, 12 k-points, spin-polarised): 9 s on 4 vCPUs (AMD EPYC).", "HSE06 single point (18 atoms, 32 k-points, spin-polarised): 94 s on 16 vCPUs (AMD EPYC).", "Together these used 40 vCPU-minutes."]}}